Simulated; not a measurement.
{"material": "amorphous SiO₂/largely crystalline HfO₂ with an oxide layer of 50% Ce and 50% Te", "family": "dipole layers between amorphous silica and largely crystalline hafnia", "design": {"dopant": "Ce", "codopant": "Te", "share": 50}, "added_cations_1e14_per_cm2": {"Ce": 3.63, "Te": 3.63}, "method": "Learned potentials made this structure. NEP89 quenched the two films, and PET-MAD relaxed them, and then, with every mass set to 25 u, melted the middle of the stack at 5000 K, held it at 3200 K for 4.5 ps, cooled it to 1400 K in 9 ps and then to 100 K, and relaxed it. r²SCAN at 500 eV (PAW, Γ point, dipole correction) then relaxed it for up to 12 steps, towards 0.12 eV/Å. Atoms tagged 0 stayed where the potentials put them, and those tagged 2 moved as one body. The undoped stacks' and crystalline oxides' values were calculated beforehand in the DFT code, with the same PAW files. A threshold shift is the vacuum step of a blank, which is the same stack with a layer of HfO₂, less this stack's.", "check_against_measurements": "This method missed its check: for six elements, differences between mean shifts were 0.32 V off, where 0.25 was allowed and predicting no change gives 0.44. That supports a large change's direction, and not its size. The other quantities are unchecked. No measured shift was compared for Ce. No measured shift was compared for Te.", "limits": "There is no silicon channel, gate metal or fixed charge, and the layer was put at the interface by hand. The potentials have no explicit long-range electrostatics. PET-MAD's energies favour large dipoles more than r²SCAN's do, so it probably exaggerates differences between layers. The slab's free faces can set its gap. The melt's height is fixed by an assumed volume for each oxide, which the added thickness mostly repeats.", "note": "This is one small glass. Its step scatters from glass to glass by 0.6 to 1.2 V, depending on the layer, so only the mean of many is a prediction. A state's shares are as the DFT code divides it among the atoms, and another division would give other shares.", "zero_of_the_shifts": "The blank only adds HfO₂ to HfO₂, which should shift nothing, yet its vacuum step lies 0.26 ± 0.05 V from that of the stack with no layer, for an unknown cause. So the zero of these shifts is unsure by about that much, and those from the blank were mostly more negative than the measured ones.", "threshold_shift_of_all_cells_V": {"mean": -0.607, "standard_error": 0.07, "cells": 121, "mean_from_the_stack_with_no_layer": -0.352}, "r2SCAN": {"vacuum_step_hafnia_less_silica_eV": 1.153, "slab_gap_eV": 1.609, "highest_filled_state_shares": {"Si": 0.0, "O": 0.95, "Hf": 0.04, "Ce": 0.0, "Te": 0.0}, "lowest_empty_state_shares": {"Si": 0.0, "O": 0.03, "Hf": 0.0, "Ce": 0.97, "Te": 0.0}, "threshold_shift_V": -2.932, "largest_force_left_eV_per_angstrom": 0.147, "dopants": {"Ce": {"effective_coordination_number": 5.91, "oxygen_bond_angstrom": 2.275, "share_of_its_oxygens_on_Si": 0.12, "share_of_its_oxygens_on_Hf": 0.75}, "Te": {"effective_coordination_number": 3.21, "oxygen_bond_angstrom": 1.912, "share_of_its_oxygens_on_Si": 0.43, "share_of_its_oxygens_on_Hf": 0.36}}, "Si_O_Si_bridges": 44, "oxygens_on_one_Si": 8, "O_O_bonds": 0}, "structure_from_the_learned_potentials": {"cell_angstrom": [10.5, 10.5, 30.0], "elements": "Si O O Si O O O O O O O O O O Si O O O O Si O Si O Si O O O Si O O Si O Si Si O O O O O Si O O Si Si Si Si Si O O O O O O Si Si O O O Si Si Si Si O O O O O O Si Si O O O O O Hf O O Hf Hf O O O Hf Hf O Hf O Hf O O Hf O O O O O O O O O O Hf Hf O Hf O Hf Hf Hf O O Hf O O O O O O O O Hf O O O O O O Hf O O Hf O Hf Hf O Hf O Hf Hf Hf O O O O O O O Ce O Ce O Te O Te Ce O Te O O O Ce Te O O O O O", "tags": "011000001100101101111111010100100110011011101011111001101100001100000110122221121212221222111222221221211121111121112211121121211222111122212122111111111111111111111111", "positions_angstrom": [[5.218, 5.362, 8.085], [1.883, 6.413, 11.635], [8.175, 3.883, 9.342], [4.324, 3.213, 6.197], [1.137, 1.319, 6.012], [6.629, 0.207, 6.215], [0.399, 10.289, 8.166], [4.559, 6.758, 7.526], [3.189, 3.137, 10.155], [5.663, 0.668, 12.681], [2.836, 3.386, 5.555], [2.194, 7.564, 6.742], [0.975, 7.95, 9.756], [7.838, 1.337, 8.332], [2.541, 3.874, 8.936], [10.228, 5.586, 10.134], [4.456, 1.588, 6.325], [9.424, 9.392, 10.207], [6.159, 6.835, 11.637], [9.201, 1.918, 12.295], [5.423, 5.571, 9.638], [4.773, 9.458, 9.423], [4.621, 9.884, 10.921], [6.238, 2.009, 12.023], [0.028, 6.51, 5.594], [5.703, 8.351, 13.745], [10.154, 7.907, 7.747], [1.147, 6.407, 10.209], [5.563, 3.87, 5.32], [4.366, 4.037, 7.619], [1.306, 3.123, 13.853], [4.326, 9.26, 6.374], [7.028, 4.199, 6.022], [8.941, 5.302, 9.159], [10.248, 8.449, 12.723], [3.38, 8.829, 8.738], [7.637, 2.713, 6.23], [5.92, 8.256, 9.373], [3.173, 1.184, 11.969], [1.472, 2.885, 6.291], [4.998, 3.112, 12.116], [7.886, 6.495, 9.524], [6.837, 7.695, 12.851], [0.607, 7.782, 6.424], [3.427, 2.752, 11.769], [0.201, 0.11, 6.545], [9.232, 9.353, 11.853], [7.677, 2.426, 12.737], [9.328, 0.324, 12.537], [10.296, 5.52, 17.23], [3.01, 9.036, 12.524], [1.792, 2.91, 7.883], [9.182, 0.542, 6.234], [6.393, 6.864, 10.057], [7.993, 2.293, 9.652], [9.522, 5.233, 7.644], [6.612, 1.987, 10.436], [1.986, 1.821, 14.539], [10.381, 8.952, 8.98], [7.81, 1.194, 6.73], [5.103, 0.162, 6.767], [3.623, 8.076, 7.313], [2.088, 5.388, 9.144], [9.255, 2.029, 10.653], [5.194, 0.178, 8.374], [0.514, 9.245, 5.71], [6.644, 5.122, 7.317], [0.252, 3.848, 5.818], [9.777, 5.136, 6.056], [4.107, 10.396, 12.477], [2.347, 3.593, 12.613], [8.309, 4.967, 5.335], [1.962, 9.862, 19.076], [5.411, 8.51, 22.855], [5.412, 5.792, 22.67], [1.914, 7.046, 24.252], [1.913, 5.792, 22.67], [7.494, 5.595, 16.364], [8.952, 6.053, 20.572], [5.409, 1.79, 24.244], [2.032, 7.349, 18.849], [3.659, 0.498, 24.608], [3.692, 9.878, 21.011], [7.16, 9.628, 23.141], [0.161, 4.383, 23.158], [1.908, 3.266, 22.862], [3.635, 8.606, 19.413], [7.157, 2.938, 24.678], [8.908, 1.791, 24.246], [8.91, 3.269, 22.865], [8.935, 7.32, 18.885], [1.939, 5.999, 20.494], [8.724, 2.098, 18.896], [7.16, 8.192, 24.674], [1.904, 0.542, 22.657], [8.915, 5.797, 22.677], [8.907, 0.544, 22.657], [1.913, 8.513, 22.854], [4.501, 7.978, 16.488], [0.158, 2.937, 24.68], [5.409, 0.54, 22.656], [3.637, 7.201, 20.869], [3.66, 4.38, 23.151], [1.861, 0.819, 20.5], [0.164, 4.702, 20.992], [5.368, 5.942, 20.562], [3.662, 8.194, 24.673], [0.25, 8.648, 19.187], [8.98, 7.16, 16.832], [8.895, 0.736, 20.526], [8.88, 9.799, 19.085], [3.716, 4.664, 20.88], [5.411, 7.044, 24.253], [8.704, 4.665, 19.157], [3.896, 10.484, 14.254], [7.127, 9.875, 20.986], [7.157, 0.496, 24.613], [3.664, 5.749, 24.625], [5.672, 0.942, 15.871], [5.346, 5.48, 14.948], [1.754, 2.092, 18.834], [3.662, 9.629, 23.137], [7.144, 1.889, 20.904], [1.858, 4.698, 18.907], [7.162, 5.749, 24.631], [3.459, 2.082, 16.814], [8.912, 8.515, 22.863], [0.162, 9.895, 20.96], [7.156, 3.315, 19.471], [5.411, 3.265, 22.859], [0.169, 5.75, 24.634], [1.907, 1.79, 24.245], [5.225, 7.256, 18.947], [5.402, 0.762, 20.494], [7.171, 8.61, 19.295], [0.064, 8.422, 17.122], [0.162, 9.631, 23.139], [0.156, 0.496, 24.614], [8.914, 7.048, 24.259], [5.349, 6.26, 17.12], [7.16, 4.383, 23.156], [0.095, 1.905, 20.727], [3.658, 2.938, 24.674], [0.166, 8.194, 24.672], [8.566, 8.844, 15.231], [7.04, 4.615, 21.069], [7.751, 8.763, 12.069], [0.208, 7.19, 20.651], [0.048, 3.406, 19.04], [10.242, 6.906, 15.077], [5.84, 9.421, 15.755], [7.069, 8.03, 17.246], [3.241, 7.2, 12.897], [7.721, 6.549, 13.656], [10.396, 8.756, 14.722], [1.603, 5.915, 16.391], [3.66, 5.243, 17.041], [3.989, 1.815, 15.052], [3.649, 1.854, 20.547], [7.15, 7.143, 20.695], [1.18, 4.319, 14.906], [3.672, 3.261, 18.708], [7.093, 5.003, 14.604], [5.589, 2.13, 18.899], [5.405, 9.801, 19.004], [2.294, 7.18, 14.465], [10.353, 2.721, 13.094], [5.719, 4.787, 18.775]]}, "structure_after_r2SCAN": {"cell_angstrom": [10.5, 10.5, 30.0], "elements": "Si O O Si O O O O O O O O O O Si O O O O Si O Si O Si O O O Si O O Si O Si Si O O O O O Si O O Si Si Si Si Si O O O O O O Si Si O O O Si Si Si Si O O O O O O Si Si O O O O O Hf O O Hf Hf O O O Hf Hf O Hf O Hf O O Hf O O O O O O O O O O Hf Hf O Hf O Hf Hf Hf O O Hf O O O O O O O O Hf O O O O O O Hf O O Hf O Hf Hf O Hf O Hf Hf Hf O O O O O O O Ce O Ce O Te O Te Ce O Te O O O Ce Te O O O O O", "tags": "011000001100101101111111010100100110011011101011111001101100001100000110122221121212221222111222221221211121111121112211121121211222111122212122111111111111111111111111", "positions_angstrom": [[5.218, 5.362, 8.085], [1.881, 6.355, 11.58], [8.147, 3.878, 9.323], [4.324, 3.213, 6.197], [1.137, 1.319, 6.012], [6.629, 0.207, 6.215], [0.399, 10.289, 8.166], [4.559, 6.758, 7.526], [3.293, 3.142, 10.052], [5.599, 0.648, 12.649], [2.836, 3.386, 5.555], [2.194, 7.564, 6.742], [0.972, 7.95, 9.739], [7.838, 1.337, 8.332], [2.557, 3.894, 8.906], [10.223, 5.558, 10.114], [4.456, 1.588, 6.325], [9.339, 9.368, 10.129], [6.126, 6.89, 11.626], [9.16, 1.868, 12.24], [5.43, 5.57, 9.635], [4.802, 9.428, 9.397], [4.725, 9.796, 10.903], [6.197, 1.967, 11.997], [0.028, 6.51, 5.594], [5.493, 8.459, 13.664], [10.154, 7.907, 7.747], [1.124, 6.401, 10.187], [5.563, 3.87, 5.32], [4.366, 4.037, 7.619], [1.252, 3.1, 13.655], [4.326, 9.26, 6.374], [7.028, 4.199, 6.022], [8.93, 5.289, 9.159], [10.191, 8.351, 12.527], [3.38, 8.829, 8.738], [7.637, 2.713, 6.23], [5.946, 8.23, 9.288], [3.201, 1.13, 11.78], [1.472, 2.885, 6.291], [4.976, 3.098, 12.095], [7.886, 6.483, 9.532], [6.711, 7.827, 12.865], [0.607, 7.782, 6.424], [3.431, 2.706, 11.659], [0.201, 0.11, 6.545], [9.17, 9.321, 11.787], [7.641, 2.361, 12.693], [9.334, 0.286, 12.472], [9.918, 5.271, 16.792], [2.958, 9.0, 12.332], [1.792, 2.91, 7.883], [9.182, 0.542, 6.234], [6.395, 6.873, 10.054], [7.955, 2.291, 9.644], [9.522, 5.233, 7.644], [6.565, 1.984, 10.406], [1.885, 1.766, 14.302], [10.381, 8.952, 8.98], [7.81, 1.194, 6.73], [5.103, 0.162, 6.767], [3.623, 8.076, 7.313], [2.07, 5.393, 9.093], [9.22, 1.992, 10.603], [5.194, 0.178, 8.374], [0.514, 9.245, 5.71], [6.644, 5.122, 7.317], [0.252, 3.848, 5.818], [9.777, 5.136, 6.056], [4.08, 10.329, 12.387], [2.282, 3.535, 12.404], [8.309, 4.967, 5.335], [1.598, 9.556, 18.611], [5.056, 8.182, 22.388], [5.057, 5.464, 22.204], [1.559, 6.718, 23.785], [1.558, 5.464, 22.204], [7.117, 5.165, 15.974], [8.614, 5.73, 20.119], [5.054, 1.462, 23.777], [1.656, 7.031, 18.407], [3.304, 0.17, 24.142], [3.414, 9.54, 20.479], [6.805, 9.3, 22.674], [-0.194, 4.055, 22.691], [1.553, 2.938, 22.395], [3.296, 8.282, 18.837], [6.802, 2.61, 24.211], [8.552, 1.463, 23.78], [8.555, 2.941, 22.398], [8.554, 7.03, 18.386], [1.583, 5.688, 20.059], [8.35, 1.79, 18.434], [6.805, 7.864, 24.208], [1.549, 0.214, 22.19], [8.56, 5.469, 22.21], [8.552, 0.216, 22.191], [1.558, 8.185, 22.387], [3.877, 7.792, 16.611], [-0.197, 2.609, 24.213], [5.054, 0.212, 22.19], [3.28, 6.875, 20.335], [3.305, 4.052, 22.684], [1.502, 0.517, 20.037], [-0.19, 4.375, 20.51], [5.054, 5.653, 20.161], [3.307, 7.866, 24.206], [-0.119, 8.359, 18.786], [8.636, 6.842, 16.318], [8.543, 0.447, 20.063], [8.555, 9.504, 18.614], [3.369, 4.345, 20.414], [5.056, 6.716, 23.786], [8.341, 4.367, 18.69], [3.722, 10.437, 14.106], [6.745, 9.549, 20.494], [6.802, 0.168, 24.146], [3.309, 5.421, 24.159], [5.589, 0.814, 15.669], [4.944, 5.662, 14.624], [1.408, 1.834, 18.422], [3.306, 9.301, 22.67], [6.803, 1.576, 20.465], [1.486, 4.443, 18.436], [6.806, 5.421, 24.164], [3.196, 1.476, 16.609], [8.556, 8.187, 22.396], [-0.19, 9.588, 20.506], [6.81, 3.003, 19.03], [5.056, 2.937, 22.392], [-0.186, 5.422, 24.167], [1.552, 1.462, 23.778], [5.052, 7.034, 18.651], [5.046, 0.452, 20.033], [6.859, 8.272, 18.88], [-0.147, 8.053, 16.722], [-0.193, 9.303, 22.672], [-0.199, 0.168, 24.147], [8.558, 6.72, 23.792], [5.031, 6.012, 16.839], [6.805, 4.055, 22.689], [-0.275, 1.593, 20.25], [3.303, 2.61, 24.208], [-0.19, 7.866, 24.206], [8.493, 8.695, 14.99], [6.7, 4.299, 20.617], [7.651, 8.842, 12.046], [-0.158, 6.882, 20.203], [-0.332, 3.116, 18.543], [10.089, 6.698, 14.685], [5.262, 9.358, 15.877], [6.657, 7.684, 16.722], [3.19, 7.2, 12.839], [7.469, 6.623, 13.736], [10.334, 8.57, 14.588], [1.35, 5.838, 16.25], [3.396, 4.918, 16.722], [3.817, 1.704, 14.913], [3.286, 1.542, 20.142], [6.876, 6.839, 20.321], [1.186, 4.282, 14.703], [3.298, 3.009, 18.373], [6.593, 4.979, 14.188], [5.212, 1.884, 18.513], [5.121, 9.573, 18.394], [2.163, 7.24, 14.334], [10.284, 2.736, 12.969], [5.411, 4.557, 18.357]]}, "run_times": ["melt and quench of 2 cells with the learned potential PET-MAD, 64 runs (168 atoms): 3,313 to 7,117 s each on 4 vCPUs (AMD EPYC).", "r²SCAN relaxation, 127 runs (168 atoms): 425 to 18,325 s each on 16 vCPUs (AMD EPYC, Intel Xeon).", "HSE06 single point, 4 runs (168 atoms): 764 to 3,109 s each on 16 vCPUs (AMD EPYC, Intel Xeon)."]}